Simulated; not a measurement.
{"formula": "Mg2Rh5AlB2", "space_group": "P4/mbm", "property": "Seebeck coefficient against doping and temperature", "of": {"carriers": "electrons"}, "method": {"name": "Boltzmann equation at a constant relaxation time, on r²SCAN's bands with spin–orbit coupling", "program": "The DFT code and BoltzTraP2 26.3.1", "known_error": "In our tests on six undoped semimetals at 300 K, it had the wrong sign in four, and missed the measured coefficients by 9 to 177 μV/K. In later tests with the DFT code on ScAs and WSi₂, whose bands overlap by over 1 eV, it had the right signs, and missed their small coefficients by up to 7 μV/K. Our only test on a doped crystal whose bands overlap by over 0.1 eV in r²SCAN was Cu₃SbSe₄, which is really a semiconductor, and there it missed measured coefficients by up to 340 μV/K. Our checks add no k-points between the lines that a note describes, so a value can occasionally be off by several times what they show, above all where many bands cross near an edge, as in a supercell."}, "notes": ["Each mass is that of one parabolic band with as many electrons and the same conductivity or Seebeck coefficient. Those are of the electrons alone, and count the undoped crystal's own among them. The Seebeck mass is null where no such band was found.", "The values without an axis are for grains of all orientations side by side.", "While one sign of carrier conducts, the coefficient depends on how the relaxation time changes with energy, and not on its length. The second set of values has scattering in proportion to the density of states, which in doped crystals missed measurements by more, nearly always falling short, and sometimes had the wrong sign. Among undoped semimetals it had the measured sign in CoSi, NbP, NbAs, TaAs and ScAs, but on r²SCAN's bands not in Fe₂VAl.", "Doping only moves the Fermi level in the static crystal's bands, which is crude at 10²¹ per cm³. Phonon drag and polarons are left out, and whether the crystal can be so doped or so heated isn't calculated."], "caution": "Some of these results are doubtful; see the notes after them.", "structure": {"cell": {"a": 9.324, "c": 2.907}, "sites": [["Mg", "4g", 0.1762, 0.6762, 0], ["Rh", "2c", 0, 0.5, 0.5], ["Rh", "8j", 0.0708, 0.2149, 0.5], ["Al", "2a", 0, 0, 0], ["B", "4g", 0.3739, 0.8739, 0]], "relaxed_in": "r²SCAN", "starting_structure": "a calculated one from the Materials Cloud three-dimensional crystals database, as copied in the data set Massive Atomic Diversity"}, "values": {"net_doping_per_cm3": [1e+18, 1e+19, 1e+20, 1e+21], "seebeck_coefficient_microvolt_per_K": {"300 K": [8, 8, 8, 9], "600 K": [16, 16, 16, 18], "900 K": [23, 23, 23, 26]}, "seebeck_coefficient_with_scattering_by_density_of_states_microvolt_per_K": {"300 K": [6, 6, 6, 4], "600 K": [9, 9, 9, 10], "900 K": [13, 13, 13, 16]}, "seebeck_coefficient_by_axis_microvolt_per_K": {"a": {"300 K": [5, 5, 5, 7], "600 K": [9, 9, 10, 12], "900 K": [12, 12, 12, 16]}, "c": {"300 K": [11, 11, 11, 10], "600 K": [20, 20, 20, 21], "900 K": [30, 30, 30, 32]}}, "conductivity_over_relaxation_time_1e18_per_ohm_m_s": {"300 K": [350, 350, 350, 330], "600 K": [350, 350, 350, 330], "900 K": [350, 350, 350, 330]}, "conductivity_over_relaxation_time_by_axis_1e18_per_ohm_m_s": {"a": {"300 K": [210, 210, 210, 210], "600 K": [210, 210, 210, 200], "900 K": [210, 210, 210, 200]}, "c": {"300 K": [630, 630, 620, 580], "600 K": [630, 630, 620, 580], "900 K": [630, 630, 620, 580]}}, "undoped_seebeck_coefficient_microvolt_per_K": {"300 K": 8, "600 K": 16, "900 K": 23}, "undoped_seebeck_coefficient_with_scattering_by_density_of_states_microvolt_per_K": {"300 K": 6, "600 K": 9, "900 K": 13}, "undoped_seebeck_coefficient_by_axis_microvolt_per_K": {"a": {"300 K": 5, "600 K": 9, "900 K": 12}, "c": {"300 K": 11, "600 K": 20, "900 K": 30}}, "undoped_conductivity_over_relaxation_time_1e18_per_ohm_m_s": {"300 K": 350, "600 K": 350, "900 K": 350}, "undoped_conductivity_over_relaxation_time_by_axis_1e18_per_ohm_m_s": {"a": {"300 K": 210, "600 K": 210, "900 K": 210}, "c": {"300 K": 630, "600 K": 630, "900 K": 630}}, "undoped_carriers_of_each_sign_per_cm3": {"300 K": 6.5e+21, "600 K": 6.5e+21, "900 K": 6.5e+21}, "fermi_level_above_the_conduction_band_bottom_eV": {"300 K": [0.89, 0.89, 0.9, 0.94], "600 K": [0.89, 0.9, 0.9, 0.95], "900 K": [0.9, 0.9, 0.9, 0.95]}, "conductivity_mass_in_electron_masses": {"300 K": [1.7, 1.7, 1.7, 1.8], "600 K": [1.7, 1.7, 1.7, 1.8], "900 K": [1.7, 1.7, 1.7, 1.8]}, "seebeck_mass_in_electron_masses": {"300 K": [null, null, null, null], "600 K": [null, null, null, null], "900 K": [null, null, null, null]}, "overlap_of_these_bands_eV": 1.43}, "ground_state": {"method": "r²SCAN", "program": "dft", "energy_above_hull_meV_per_atom": 0, "magnetic_order": "none"}, "notes_on_the_results": {"notes": ["The undoped crystal's own electrons and holes change the coefficient by 10 μV/K or more up to 10²¹ per cm³ at 300 K, up to 10²¹ at 600 K and up to 10²¹ at 900 K, and the second set's often at heavier doping and lower temperature too. Those values, of which some even have their sign reversed, hang on the overlap, and on giving electrons and holes the same relaxation time. r²SCAN can close a real gap.", "The bands have an overlap of 1.43 eV, against an overlap of 1.43 eV without spin–orbit coupling. A narrow gap or an overlap can change much with the method, and these results with it.", "Within 0.3 eV of their bottom, the conduction bands have minima at a point near k = (0.4, 0.4, 0.12) (8 valleys), at a point near k = (0.5, 0.5, 0.11) (2 valleys, 0.01 eV higher), at a point near k = (0.5, 0, 0.1) (4 valleys, 0.04 eV higher) and at a point near k = (0, 0, 0.05) (2 valleys, 0.10 eV higher). Here k is in the reciprocal axes of the conventional cell. Valleys with a barrier of under 15 meV between them count as one. Where two bands cross, the interpolation can make the crossing look like a valley.", "The sums count the calculated bands' states within 1.2 eV of the band edges, with BoltzTraP2's limit on the Fermi function's argument (fd._FD_XMAX) set to 60. For the second set, our script finds the mean squared velocity at each energy in bins of 0.005 meV, on up to eight randomly shifted k-meshes.", "BoltzTraP2 interpolated the bands from 1,750 k-points that symmetry leaves distinct, and misses further points in and around the overlap by about 4 meV. The crystal's lattice planes lie up to 9.3 Å apart, so each k-point near a band edge was put on a line of 12 across the zone, at right angles to those planes. As a check, the sums were repeated with lines of half as many, and on a coarser mesh of the interpolated bands, each time with other random shifts. That changes the given tables of Seebeck coefficients and conductivities by 2% or less, with a coefficient's size taken as at least 86 μV/K and at most 500.", "If the real crystal has a gap, even HSE06 may leave it too narrow or closed, since the structure was relaxed without one, which can move the bonds that set it.", "The undoped values hang on the overlap, and the coefficient above all on the assumption that electrons and holes have the same relaxation time.", "No doping that was calculated gives the coefficient the carriers' own sign, so they have no power factor."]}, "run_times": {"this_property": ["r²SCAN+SOC single point with band energies, 6 runs (20 atoms, 224 k-points): from 27 s (bands at 27 k-points) to 91 s (bands at 127 k-points) on 16 vCPUs (AMD EPYC), summing to 6.8 min.", "r²SCAN+SOC single point with band energies, 7 runs (20 atoms, 224 k-points, bands at 157 k-points): 67 s to 4.1 min each on 16 vCPUs (Intel Xeon), summing to 15 min.", "BoltzTraP2, band interpolation and Boltzmann transport, 3 runs (20 atoms, 31 bands): from 93 s (1,439 irreducible k-points) to 99 s (1,750 irreducible k-points) on 4 vCPUs (Intel Xeon), summing to 4.8 min.", "BoltzTraP2, band interpolation and search for valleys (20 atoms, 31 bands, 657 irreducible k-points): 10 s on 4 vCPUs (AMD EPYC).", "Together these used 6.2 vCPU-hours."]}}